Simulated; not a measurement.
{"formula": "La2MnScS5", "space_group": "Cmc2_1", "property": "altermagnetism and spin splitting", "method": {"name": "r²SCAN", "program": "dft", "known_error": "Its classing of a given order agreed with a second analysis for all 137 antiferromagnets in our tests, so it is as sure as the calculated order and structure."}, "notes": ["The remaining notes are on the crystal's structure and ground state.", "Without a U, r²SCAN can turn an insulating sulfide or selenide with moments into a metal, as r²SCAN did GaV₄S₈ in our tests, though most such metals had no gap in HSE06 either.", "r²SCAN can give a metal moments that are too large, or that the real one lacks, and can choose the wrong order."], "values": {"is_altermagnet": false, "largest_spin_moment_within_a_sphere_μB": 3.93, "best_other_order_less_best_altermagnet_meV_per_magnetic_atom": -43}, "structure": {"cell": {"a": 3.927, "b": 16.695, "c": 11.937}, "sites": [["La", "4a", 0, 0.114, 0], ["La", "4a", 0, 0.1338, 0.3771], ["Mn", "4a", 0, 0.4489, 0.2359], ["Sc", "4a", 0, 0.2022, 0.6713], ["S", "4a", 0, 0.0505, 0.6305], ["S", "4a", 0, 0.288, 0.0249], ["S", "4a", 0, 0.3124, 0.3212], ["S", "4a", 0, 0.3561, 0.6845], ["S", "4a", 0, 0.4947, 0.9138]], "relaxed_in": "r²SCAN", "starting_structure": "a calculated one from the Alexandria database"}, "ground_state": {"method": "r²SCAN", "program": "dft", "energy_above_hull_meV_per_atom": 33, "magnetic_order": "antiferromagnetic"}, "notes_on_the_results": {"notes": ["In the calculated order, spins are opposed in all of the Mn–Mn pairs at 3.93 Å. The real crystal's pattern can be another.", "It isn't an altermagnet, since a translation takes one spin's atoms to the other's, which makes the two spins' bands the same at every k-point. Of the orders that were searched, the best altermagnet lies 43 meV per Mn higher. That compares the best order of each sort on the structure and k-points of the search's rougher runs, and so leaves out what each gains by relaxing."]}}